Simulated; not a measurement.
{"formula": "NaPdAuO4", "space_group": "Imma", "property": "refractive index and optical absorption", "method": {"name": "r²SCAN by independent particles, moved to HSE06's gap, without excitons, local fields, phonons or spin–orbit coupling", "program": "dft", "known_error": "In our tests on 54 crystals with direct gaps over 1.2 eV, it missed the refractive index measured below the gap by 3% on average, while Abbe numbers were about a quarter too high, and absorption near the edge was often only half the measured."}, "notes": ["The onsets share the error of HSE06's gap. We have no test on such crystals, and in our tests on nine compounds of Pd, Pt or Ir without moments, none an oxide, fluoride or chloride, HSE06 missed the measured gap by 0.3 eV on average, either way.", "Coordinates of k are in the reciprocal axes of the conventional cell."], "caution": "Some of these results are doubtful; see the notes after them.", "values": {"refractive_index_at_long_wavelengths": 2.61, "electronic_permittivity": 6.83, "refractive_index_at_589_nm": 2.73, "refractive_index_at_589_nm_by_polarisation": {"along a": 2.95, "along b": 2.78, "along c": 2.43}, "birefringence_at_long_wavelengths": 0.364, "birefringence_at_589_nm": 0.519, "abbe_number": null, "onset_of_direct_absorption_at_1_per_μm_eV": 1.47, "onset_above_band_gap_eV": 0.12, "onset_of_direct_absorption_at_10_per_μm_eV": 2.42, "direct_absorption_at_589_nm_per_μm": 3.5, "efficiency_of_an_ideal_solar_cell_0.5_μm_thick_by_direct_absorption_percent": 29.1}, "structure": {"cell": {"a": 6.091, "b": 6.09, "c": 10.013}, "sites": [["Na", "4e", 0, 0.25, 0.5979], ["Pd", "4c", 0.25, 0.25, 0.25], ["Au", "4a", 0, 0, 0], ["O", "8h", 0, 0.0405, 0.2721], ["O", "8i", 0.2086, 0.25, 0.0499]], "relaxed_in": "r²SCAN", "starting_structure": "a calculated one from the Alexandria database"}, "ground_state": {"method": "r²SCAN", "program": "dft", "energy_above_hull_meV_per_atom": 87, "magnetic_order": "none"}, "notes_on_the_results": {"notes": ["Every transition is moved up by 1.17 eV, which makes the least direct gap 1.42 eV, as in HSE06. The band gap in HSE06 is 1.35 eV, and without phonons nothing is absorbed between the two.", "The transition across r²SCAN's least direct gap, at a point near k = (0, 0.3, 0.17), is forbidden or nearly so: its Kane energy 2|p|²/m is under 0.01 eV. No transition at that point up to 3.0 eV higher has a mean Kane energy of 1 eV.", "Some polarisation reaches 1 per μm at 1.45 eV, and at 1.55 eV all of them do, a spread of 0.10 eV. By axis, it is first reached at 1.48 eV along a, 1.55 eV along b and 1.45 eV along c.", "Up to 8 eV, the mean ε₂, smoothed by 0.1 eV, has peaks of 2.1 at 1.8 eV, 2.2 at 2.5 eV, 8.6 at 3.8 eV and 12 at 4.9 eV.", "Light of 589 nm lies above the direct gap, so the index there is the real part of a complex one, which we haven't tested and which can change fast with the wavelength. The mean index rises by 0.1277 from 656 to 486 nm, for an Abbe number of 13.6, which doesn't count, since the crystal absorbs at or near those wavelengths.", "Sunlight (AM1.5G) offers 34.6 mA/cm² above the band gap of 1.35 eV, of which a film 500 nm thick on a mirror, with no reflection at its front, absorbs 30.0 by direct transitions. With only the radiative loss of a perfect absorber with that gap, a film's efficiency would be 29.1%. That is as uncertain as the absorption near the edge.", "The shift exceeds the gap that it corrects, so the strength of the absorption near the edge is uncertain. If p, d or f levels of Au form a band edge, spin–orbit coupling mixes them, which can brighten a weak or forbidden transition, though not one that parity forbids, and can shrink the spread between polarisations.", "Spin–orbit coupling, which is left out, widens the least direct gap by 0.06 eV, and may move the onsets by as much.", "The remaining notes are on the crystal's structure and ground state.", "In r²SCAN, a gap as narrow as this crystal's is often half the real one, or less."]}, "run_times": {"this_property": ["HSE06 single point with band energies (14 atoms, 75 k-points, bands at 7 k-points): 29 s on 16 vCPUs (Intel Xeon).", "r²SCAN single point with independent-particle optics (14 atoms, 180 k-points, 90-point k-mesh for the optics, 121 bands, k·p interpolation between the k-points): 83 s on 4 vCPUs (Intel Xeon).", "r²SCAN single point with independent-particle optics (14 atoms, 180 k-points, 1 k-point for the optics, 27 empty bands): 29 s on 4 vCPUs (Intel Xeon).", "Together these used 15 vCPU-minutes."]}}